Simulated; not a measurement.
{"formula": "In2HfBr6", "space_group": "R-3", "property": "electric field gradients and quadrupole couplings", "method": {"name": "r²SCAN+rVV10", "program": "dft", "known_error": "In our tests on 74 crystals, 83 quadrupole couplings of various elements lay typically 10% from the measured ones, and within 25% four times in five, though small ones can be far off."}, "notes": ["The gradients are for atoms at rest. Vzz is the tensor's principal value of largest size. A coupling is the size of eQVzz/h, for the isotope's tabulated quadrupole moment Q (Stone, IAEA, INDC(NDS)-0833, 2021).", "Spin–orbit coupling is left out, which can move the gradients at and beside In and Hf. In our tests it moved some heavy elements' by next to nothing, and Bi's in Bi₂Se₃ by over half.", "The remaining notes are on the crystal's structure and ground state.", "The gap of a halide in r²SCAN+rVV10 is typically 25 to 35% too narrow, by our tests."], "caution": "The crystal's structure or ground state is in some doubt; see the notes after the results.", "values": {"sites": {"In": {"Vzz_1e21_V_per_m2": 1.37, "asymmetry": 0.0, "isotope": "115In", "quadrupole_coupling_size_MHz": 25.6, "highest_NQR_line_MHz": 4.26}, "Hf": {"Vzz_1e21_V_per_m2": 2.45, "asymmetry": 0.0, "isotope": "177Hf", "quadrupole_coupling_size_MHz": 200, "highest_NQR_line_MHz": 42.8}, "Br": {"Vzz_1e21_V_per_m2": 9.38, "asymmetry": 0.11, "Vzz_axis": "towards a neighbouring Hf", "isotope": "79Br", "quadrupole_coupling_size_MHz": 70.0, "highest_NQR_line_MHz": 35.1}}}, "structure": {"cell": {"a": 7.45, "c": 17.711}, "sites": [["In", "6c", 0, 0, 0.2705], ["Hf", "3a", 0, 0, 0], ["Br", "18f", 0.1044, 0.3254, 0.0837]], "relaxed_in": "r²SCAN+rVV10", "starting_structure": "a calculated one, made by putting other elements into a structure from the Materials Project or the Crystallography Open Database and relaxing it with the learned potential PET-OMat"}, "ground_state": {"method": "r²SCAN+rVV10", "program": "dft", "energy_above_hull_meV_per_atom": 5, "magnetic_order": "none"}, "notes_on_the_results": {"notes": ["Among the atoms of Br, Vzz lies along 3 different directions.", "By Löwdin's projections, Br's p orbital along the axis of Vzz holds 1.72 electrons, and the two across it 1.80 each on average. These counts move charge from anions to cations, so they compare only between sites with like neighbours, and to about 0.03 electron. In our tests an imbalance of under 0.2 electron followed the gradient poorly.", "The remaining notes are on the crystal's structure and ground state.", "The crystal's relaxation moved far from the starting structure.", "The crystal lies 5 meV per atom above another structure of this formula, one from OQMD in space group P2_1/c."]}, "run_times": {"this_property": ["r²SCAN+rVV10 single point with electric field gradients (9 atoms, 5×5×5 k-mesh): 18 s on 4 vCPUs (Intel Xeon).", "r²SCAN+rVV10 single point (9 atoms, 5×5×5 k-mesh): 25 s on 4 vCPUs (Intel Xeon).", "Together these used 2.9 vCPU-minutes."]}}